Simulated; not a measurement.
{"formula": "Ti4ZnGaN2", "space_group": "P-6m2", "property": "optical response and colour of a metal", "method": {"name": "r²SCAN", "program": "dft", "known_error": "In our tests on 21 metals, its reflectance near 633 nm missed the measured one by 4 percentage points in the median, but by 19 to 28 in copper, TiN and AuAl₂, and in an earlier test by 38 in VN."}, "notes": ["The spectrum is that of independent particles, without local fields or spin–orbit coupling. The free electrons' damping isn't calculated, but taken as 0.1 eV. The transitions between bands are smeared by 0.1 eV, and their lifetimes, which would smooth peaks and dips, are left out.", "A reflectance is a flat surface's at normal incidence, and the colour is that of its mirror reflection in daylight. They and ε are means over polarisations. The film is free-standing and has that mean ε, and the sunlight is AM1.5G. The sphere is far smaller than the wavelength, and a value for a range is a mean over photon energy. The dip is the lowest clear local minimum from 390 to 750 nm, and its place is only rough.", "The lowest plasmon is taken as the first energy at which ε₁ rises through zero with an ε₂ under 2, or under 5 if that zero is sharp. The strongest peak of energy loss can lie far higher. Over 8 eV ε₁ often grazes zero, so the plasmon can be many eV wide, and another zero could have counted. Its energy hasn't been tested against measurement."], "structure": {"cell": {"a": 2.999, "c": 13.281}, "sites": [["Ti", "2g", 0, 0, 0.3372], ["Ti", "2h", "1/3", "2/3", 0.1654], ["Zn", "1a", 0, 0, 0], ["Ga", "1d", "1/3", "2/3", 0.5], ["N", "2i", "2/3", "1/3", 0.2501]], "relaxed_in": "r²SCAN", "starting_structure": "a calculated one from the Open Quantum Materials Database"}, "values": {"unscreened_plasma_energy_of_free_electrons_eV": 2.47, "least_unscreened_plasma_energy_over_polarisations_eV": 1.98, "polarisation_of_plasmon_and_onset": "across c", "lowest_plasmon_eV": 15.56, "interband_onset_eV": null, "reflectance_percent": {"450 nm": 50, "550 nm": 51, "633 nm": 51, "650 nm": 52}, "permittivity_at_633_nm": {"ε1": 1.4, "ε2": 19}, "dip_in_reflectance": {"wavelength_nm": 580, "reflectance_percent": 47}, "interband_ε2": {"0.5 eV": 52, "0.75 eV": 45, "1 eV": 51, "1.25 eV": 33, "1.5 eV": 23, "2 eV": 18, "3 eV": 15, "5 eV": 12}, "colour_CIELAB": {"L*": 77, "a*": -3, "b*": 0, "C*": 3}, "sunlight_absorbed_by_an_opaque_piece_percent": 44, "daylight_through_a_10_nm_film_percent": 23, "width_of_hyperbolic_range_eV": 0.0, "absorption_of_a_small_sphere_in_water_um2_per_um3": {"400 to 700 nm": 15, "700 to 1350 nm": 5.0}, "mean_interband_ε2_from_800_to_2500_nm": 40}, "ground_state": {"method": "r²SCAN", "program": "dft", "energy_above_hull_meV_per_atom": 17, "magnetic_order": "none"}, "notes_on_the_results": {"notes": ["The free electrons' plasma energy is 2.47 eV (2.7 across c and 2.0 along c). The plasmon is given for light polarised across c, where the crystal conducts best. That polarisation's ε₁ first rises through zero at 0.34 eV, but with an ε₂ of 74 that is too damped to count as a plasmon. The lowest zero that is sharp, or has little loss, is the plasmon at 15.56 eV.", "Up to 8 eV, the mean ε₂ of the transitions between bands has a local peak of 15 at 5.3 eV. For light polarised across c, the ε₂ of the transitions between bands is already over 1 at 0.3 eV, the lowest energy that is looked at, so no onset is given. A clear window, in which it stays under 1 just above the plasmon, is looked for only where the plasmon lies under 5 eV.", "At 633 nm, depending on the polarisation, it reflects 52% across c and 49% along c, a contrast of 4 points by the unrounded values.", "Between 0.5 and 5 eV, a small sphere of it in water absorbs with its most prominent peak at 4.28 eV, where its cross-section for each volume is 43 μm² per μm³ and ε is −0.35 + 9.3i for the polarisation that absorbs most. The sphere's plasmon needs ε₁ near −3.5 and a small ε₂.", "From 2.38 eV to 2.91 eV, ε₁ is negative for one polarisation and positive for another, and that is the widest of several such stretches. But to count as hyperbolic it has to be larger in size than ε₂ in both, and no such range is 0.05 eV wide. Within that stretch it comes nearest at 2.49 eV, where ε is −2.7 + 21i across c and 2.2 + 17i along c."]}, "run_times": {"this_property": ["r²SCAN single point with independent-particle optics (8 atoms, 900 k-points, 97 bands, k·p interpolation between the k-points): 81 s on 4 vCPUs (AMD EPYC)."]}}